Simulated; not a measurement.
{"formula": "KYP4O12", "space_group": "P2_1", "property": "electronic permittivity and Born charges", "method": {"name": "HSE06 perturbation theory, with the ions held, on the structure from r²SCAN", "program": "dft", "known_error": "In our tests of HSE06 on 19 crystals without moments, the electronic permittivity was typically 2% from the measured one, and at worst 35% too low."}, "notes": ["The indices and the reflectance, at normal incidence, hold well below the gap and above the vibrations, and the polarisability is by Clausius and Mossotti's relation. A single permittivity is a mean over directions, and the single index and the reflectance follow from the mean electronic permittivity. The principal indices are listed lowest first, and the birefringence is their spread.", "Tensors have x along a and y in the plane of a and b, and a Born tensor is that of the atom at its site's listed position, with a row for each direction of the field. An element's sites are numbered in the structure's order.", "The structure's stability wasn't tested in HSE06.", "The remaining notes are on the crystal's structure and ground state.", "The gap in r²SCAN is typically 20 to 30% too narrow, by our tests."], "values": {"electronic_permittivity": 2.52, "refractive_index": 1.59, "principal_refractive_indices": [1.577, 1.591, 1.596], "birefringence": 0.019, "reflectance_below_the_gap": 0.052, "electronic_polarisability_Å3_per_formula_unit": 19.0, "electronic_permittivity_tensor": [[2.54, 0, -0.01], [0, 2.49, 0], [-0.01, 0, 2.54]], "born_charges_e": [{"site": "K", "mean": 1.22, "tensor": [[1.27, 0.02, 0.02], [0.1, 1.1, -0.03], [-0.03, 0, 1.28]]}, {"site": "Y", "mean": 4.12, "tensor": [[4.03, -0.13, -0.29], [0.41, 4.26, 0], [0.07, -0.19, 4.07]]}, {"site": "P1", "mean": 3.61, "tensor": [[3.82, -0.41, -0.03], [0.02, 3.33, -0.36], [-0.25, -0.1, 3.69]]}, {"site": "P2", "mean": 3.57, "tensor": [[3.94, 0.02, 0.28], [-0.37, 3.11, -0.21], [0.37, 0.2, 3.67]]}, {"site": "P3", "mean": 3.76, "tensor": [[3.69, 0.15, 0.33], [-0.34, 3.87, -0.09], [-0.22, -0.25, 3.72]]}, {"site": "P4", "mean": 3.63, "tensor": [[3.75, -0.37, -0.38], [0.29, 3.36, 0.27], [-0.22, 0.03, 3.77]]}, {"site": "O1", "mean": -1.58, "tensor": [[-1.71, 0.51, -0.33], [0.59, -1.85, 0.35], [-0.3, 0.18, -1.18]]}, {"site": "O2", "mean": -1.71, "tensor": [[-1.45, -0.34, -0.96], [-0.19, -1.29, -0.56], [-0.75, -0.57, -2.4]]}, {"site": "O3", "mean": -1.71, "tensor": [[-1.92, 0.28, 0.83], [0.31, -1.17, -0.42], [0.93, -0.36, -2.04]]}, {"site": "O4", "mean": -1.57, "tensor": [[-1.26, 0.15, -0.07], [0.15, -1.31, 0.53], [-0.14, 0.62, -2.16]]}, {"site": "O5", "mean": -1.53, "tensor": [[-1.38, -0.38, 0.07], [-0.54, -1.93, 0.18], [0.05, 0.16, -1.27]]}, {"site": "O6", "mean": -1.77, "tensor": [[-2.62, 1.14, 0], [1.02, -1.8, -0.01], [0.07, 0, -0.9]]}, {"site": "O7", "mean": -1.73, "tensor": [[-3.02, 0.61, 0.15], [0.52, -1.14, 0.13], [0.09, 0.09, -1.02]]}, {"site": "O8", "mean": -1.59, "tensor": [[-1.75, 0.6, 0.18], [0.6, -1.75, -0.18], [0.09, -0.18, -1.26]]}, {"site": "O9", "mean": -1.61, "tensor": [[-1.18, -0.17, -0.06], [-0.09, -2.37, -0.55], [-0.02, -0.36, -1.27]]}, {"site": "O10", "mean": -1.62, "tensor": [[-1.37, -0.12, 0.4], [-0.25, -1.34, 0.45], [0.48, 0.59, -2.14]]}, {"site": "O11", "mean": -1.67, "tensor": [[-1.62, -0.19, -0.76], [-0.02, -1.17, -0.1], [-0.72, -0.26, -2.22]]}, {"site": "O12", "mean": -1.81, "tensor": [[-1.21, 0.56, 0.62], [0.31, -1.92, -1.17], [0.5, -1.2, -2.32]]}]}, "structure": {"cell": {"a": 7.238, "b": 8.316, "c": 7.862, "beta": 91.64}, "sites": [["K", "2a", 0.233, -0.0131, 0.2804], ["Y", "2a", 0.2628, 0.3018, 0.7572], ["P", "2a", 0.0635, 0.9264, 0.905], ["P", "2a", 0.115, 0.5541, 0.401], ["P", "2a", 0.4014, 0.719, 0.9029], ["P", "2a", 0.4973, 0.4526, 0.3802], ["O", "2a", 0.0252, 0.709, 0.3532], ["O", "2a", 0.0355, 0.4136, 0.2793], ["O", "2a", 0.0751, 0.3984, 0.9618], ["O", "2a", 0.1103, 0.4977, 0.58], ["O", "2a", 0.18, 0.0725, 0.9281], ["O", "2a", 0.1889, 0.7692, 0.8913], ["O", "2a", 0.3235, 0.5659, 0.3421], ["O", "2a", 0.3337, 0.0548, 0.6151], ["O", "2a", 0.4137, 0.5563, 0.8265], ["O", "2a", 0.4648, 0.352, 0.5334], ["O", "2a", 0.4752, 0.7479, 0.0791], ["O", "2a", 0.4899, 0.3438, 0.2137]], "relaxed_in": "r²SCAN", "starting_structure": "a measured one from the Crystallography Open Database"}, "ground_state": {"method": "r²SCAN", "program": "dft", "energy_above_hull_meV_per_atom": 0, "magnetic_order": "none"}, "run_times": {"this_property": ["HSE06 single point (36 atoms, 8 k-points): 27 s on 16 vCPUs (AMD EPYC).", "HSE06 DFPT permittivity and Born charges with their ground state (36 atoms, 8 k-points, further k-points of its own for the field's response): 1.7 min on 16 vCPUs (AMD EPYC).", "Together these used 34 vCPU-minutes."]}}